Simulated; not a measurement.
{"material": "amorphous SiO₂/largely crystalline HfO₂ with an oxide layer of 75% Be and 25% Ce", "family": "dipole layers between amorphous silica and largely crystalline hafnia", "design": {"dopant": "Be", "codopant": "Ce", "share": 25}, "added_cations_1e14_per_cm2": {"Be": 5.44, "Ce": 1.81}, "method": "Learned potentials made this structure. NEP89 quenched the two films, and PET-MAD relaxed them, and then, with every mass set to 25 u, melted the middle of the stack at 5000 K, held it at 3200 K for 4.5 ps, cooled it to 1400 K in 9 ps and then to 100 K, and relaxed it. r²SCAN at 500 eV (PAW, Γ point, dipole correction) then relaxed it for up to 12 steps, towards 0.12 eV/Å. Atoms tagged 0 stayed where the potentials put them, and those tagged 2 moved as one body. The undoped stacks' and crystalline oxides' values were calculated beforehand in the DFT code, with the same PAW files. A threshold shift is the vacuum step of a blank, which is the same stack with a layer of HfO₂, less this stack's.", "check_against_measurements": "This method missed its check: for six elements, differences between mean shifts were 0.32 V off, where 0.25 was allowed and predicting no change gives 0.44. That supports a large change's direction, and not its size. The other quantities are unchecked. No measured shift was compared for Be. No measured shift was compared for Ce.", "limits": "There is no silicon channel, gate metal or fixed charge, and the layer was put at the interface by hand. The potentials have no explicit long-range electrostatics. PET-MAD's energies favour large dipoles more than r²SCAN's do, so it probably exaggerates differences between layers. The slab's free faces can set its gap. The melt's height is fixed by an assumed volume for each oxide, which the added thickness mostly repeats.", "note": "This is one small glass. Its step scatters from glass to glass by 0.6 to 1.2 V, depending on the layer, so only the mean of many is a prediction. A state's shares are as the DFT code divides it among the atoms, and another division would give other shares.", "zero_of_the_shifts": "The blank only adds HfO₂ to HfO₂, which should shift nothing, yet its vacuum step lies 0.26 ± 0.05 V from that of the stack with no layer, for an unknown cause. So the zero of these shifts is unsure by about that much, and those from the blank were mostly more negative than the measured ones. This layer's mean shift is negative from the blank and positive from the stack with no layer, so the calculation doesn't show which way it moves a threshold.", "threshold_shift_of_all_cells_V": {"mean": -0.1, "standard_error": 0.067, "cells": 124, "mean_from_the_stack_with_no_layer": 0.153}, "r2SCAN": {"vacuum_step_hafnia_less_silica_eV": -2.233, "slab_gap_eV": 1.404, "highest_filled_state_shares": {"O": 0.94, "Si": 0.02, "Hf": 0.01, "Be": 0.03, "Ce": 0.0}, "lowest_empty_state_shares": {"O": 0.05, "Si": 0.0, "Hf": 0.0, "Be": 0.0, "Ce": 0.94}, "threshold_shift_V": 0.553, "largest_force_left_eV_per_angstrom": 0.066, "dopants": {"Be": {"effective_coordination_number": 2.94, "oxygen_bond_angstrom": 1.564, "share_of_its_oxygens_on_Si": 0.53, "share_of_its_oxygens_on_Hf": 0.68}, "Ce": {"effective_coordination_number": 4.56, "oxygen_bond_angstrom": 2.203, "share_of_its_oxygens_on_Si": 0.36, "share_of_its_oxygens_on_Hf": 0.91}}, "Si_O_Si_bridges": 37, "oxygens_on_one_Si": 22, "O_O_bonds": 0}, "structure_from_the_learned_potentials": {"cell_angstrom": [10.5, 10.5, 28.0], "elements": "O O Si O O Si O Si Si O O O Si O O O O O O O O O O Si O O O O O Si Si O Si Si O O O O Si O O O O Si Si O Si Si Si O O Si Si O Si O O O Si O O O Si O Si O O Si O O O Si O O Hf O O O Hf O Hf O O O O O O Hf O O Hf O O O O O Hf O Hf O Hf O Hf O Hf Hf O Hf Hf Hf O Hf O O Hf O O Hf O Hf O Hf O O O O O O O O Hf Hf O Hf O O O O Hf O Hf O O O O O O Be O Be Be O O Be Ce Ce O Be O O Be O", "tags": "101110010000011110111100011001100101111000100010100000101101001000011010121221211211122112111121122211222212222121212122112212211112111222211212111111111111111111", "positions_angstrom": [[6.891, 7.294, 11.346], [4.267, 9.809, 8.726], [2.481, 1.008, 11.955], [3.707, 4.918, 13.139], [3.366, 2.432, 12.213], [1.011, 0.326, 6.678], [6.202, 9.382, 6.805], [7.189, 0.477, 11.909], [4.406, 6.244, 7.147], [1.91, 1.123, 5.577], [3.037, 5.492, 7.538], [6.726, 3.792, 5.117], [10.164, 8.204, 6.566], [0.908, 6.27, 10.057], [7.873, 1.907, 11.495], [2.0, 7.761, 12.476], [9.034, 4.187, 10.992], [7.624, 4.59, 7.536], [2.558, 8.517, 10.035], [7.681, 0.144, 13.44], [10.01, 7.656, 15.301], [2.535, 0.589, 10.404], [8.337, 10.475, 7.796], [10.288, 6.881, 9.107], [7.386, 8.302, 8.844], [2.009, 3.976, 9.302], [7.752, 9.747, 10.977], [5.408, 3.419, 7.399], [9.9, 5.67, 8.101], [3.057, 7.548, 11.264], [0.079, 6.259, 14.581], [10.489, 1.35, 7.384], [3.357, 1.663, 6.104], [1.962, 5.128, 10.419], [8.288, 2.269, 6.464], [3.772, 4.566, 15.908], [5.566, 2.956, 13.613], [8.093, 4.47, 18.458], [7.799, 8.199, 10.415], [9.252, 4.658, 5.614], [2.946, 2.609, 7.384], [0.332, 9.541, 5.952], [4.414, 7.907, 12.122], [2.288, 4.052, 7.713], [7.985, 3.82, 6.145], [8.599, 2.178, 9.1], [8.076, 3.048, 10.377], [4.647, 9.438, 7.184], [2.754, 9.933, 9.273], [0.233, 6.815, 5.93], [1.908, 10.267, 7.902], [6.268, 4.406, 8.388], [8.918, 1.454, 7.702], [4.84, 5.424, 5.781], [5.883, 1.187, 17.318], [10.433, 8.205, 8.18], [3.281, 6.038, 10.661], [6.664, 3.78, 9.83], [7.622, 9.087, 7.459], [9.237, 7.398, 10.263], [4.16, 0.255, 6.331], [5.475, 5.844, 8.356], [2.591, 3.823, 12.9], [4.175, 7.852, 6.937], [10.364, 5.351, 6.569], [8.543, 8.26, 6.406], [1.026, 4.237, 6.712], [4.275, 7.596, 18.148], [9.936, 5.909, 13.165], [4.233, 2.712, 5.187], [5.607, 0.802, 11.88], [5.255, 3.833, 5.802], [1.729, 9.44, 15.095], [6.738, 0.68, 22.822], [8.506, 2.519, 18.948], [6.741, 4.18, 22.832], [1.487, 0.678, 22.823], [10.022, 0.184, 15.204], [2.782, 9.421, 22.454], [5.333, 6.9, 17.087], [6.874, 6.041, 18.558], [9.508, 2.428, 21.063], [8.163, 0.54, 19.07], [0.849, 5.844, 17.728], [1.863, 3.397, 14.287], [9.179, 7.68, 22.875], [6.786, 5.927, 20.871], [8.278, 1.194, 14.997], [8.874, 2.365, 17.003], [6.783, 9.43, 20.865], [4.721, 3.704, 17.534], [0.314, 0.659, 19.226], [6.429, 2.45, 18.146], [0.582, 7.694, 19.285], [6.787, 2.437, 20.869], [5.556, 7.824, 19.246], [8.352, 4.173, 16.25], [1.535, 5.924, 20.871], [2.785, 2.424, 22.456], [6.739, 7.681, 22.824], [7.344, 9.336, 18.822], [10.13, 5.022, 15.641], [8.034, 9.427, 22.449], [4.255, 9.423, 21.063], [0.121, 0.678, 21.349], [8.035, 2.426, 22.453], [4.833, 8.666, 14.91], [8.035, 5.927, 22.456], [2.783, 5.922, 22.458], [0.12, 7.677, 21.35], [3.928, 7.674, 22.881], [1.754, 4.573, 16.265], [3.933, 4.172, 22.883], [6.686, 0.702, 16.053], [5.369, 7.674, 21.353], [8.346, 7.522, 18.994], [4.257, 5.925, 21.07], [3.118, 8.686, 13.856], [1.486, 7.674, 22.826], [0.124, 4.178, 21.353], [2.781, 3.846, 18.173], [1.447, 9.549, 18.749], [9.179, 0.675, 22.874], [9.506, 9.428, 21.057], [3.472, 9.016, 17.83], [3.927, 0.669, 22.876], [1.537, 2.434, 20.869], [1.052, 1.309, 12.633], [10.439, 3.529, 19.188], [1.2, 2.523, 16.629], [5.231, 4.659, 14.397], [5.374, 4.177, 21.357], [8.35, 3.085, 14.576], [1.493, 2.377, 18.669], [5.421, 4.676, 19.122], [4.259, 2.427, 21.069], [1.533, 9.425, 20.867], [9.182, 4.175, 22.876], [5.368, 0.675, 21.351], [7.677, 8.94, 16.882], [9.836, 7.208, 17.497], [1.49, 4.177, 22.831], [6.102, 6.397, 13.75], [9.507, 5.927, 21.067], [2.763, 0.673, 18.763], [0.222, 9.046, 17.226], [6.282, 4.318, 16.205], [3.96, 10.495, 18.096], [3.113, 6.7, 18.707], [5.787, 7.139, 12.319], [1.646, 6.391, 19.068], [8.029, 6.297, 16.727], [1.674, 6.181, 14.9], [5.039, 2.019, 12.567], [1.392, 1.191, 14.786], [6.683, 7.942, 15.354], [1.522, 4.353, 11.786], [9.637, 5.032, 12.024], [5.548, 10.478, 18.416], [3.152, 0.011, 13.068], [0.212, 9.168, 15.608], [4.37, 1.673, 16.96]]}, "structure_after_r2SCAN": {"cell_angstrom": [10.5, 10.5, 28.0], "elements": "O O Si O O Si O Si Si O O O Si O O O O O O O O O O Si O O O O O Si Si O Si Si O O O O Si O O O O Si Si O Si Si Si O O Si Si O Si O O O Si O O O Si O Si O O Si O O O Si O O Hf O O O Hf O Hf O O O O O O Hf O O Hf O O O O O Hf O Hf O Hf O Hf O Hf Hf O Hf Hf Hf O Hf O O Hf O O Hf O Hf O Hf O O O O O O O O Hf Hf O Hf O O O O Hf O Hf O O O O O O Be O Be Be O O Be Ce Ce O Be O O Be O", "tags": "101110010000011110111100011001100101111000100010100000101101001000011010121221211211122112111121122211222212222121212122112212211112111222211212111111111111111111", "positions_angstrom": [[6.888, 7.287, 11.339], [4.267, 9.809, 8.726], [2.421, 0.88, 11.925], [3.695, 4.778, 13.062], [3.31, 2.294, 12.16], [1.011, 0.326, 6.678], [6.202, 9.382, 6.805], [7.149, 0.429, 11.847], [4.406, 6.244, 7.147], [1.91, 1.123, 5.577], [3.037, 5.492, 7.538], [6.726, 3.792, 5.117], [10.164, 8.204, 6.566], [0.867, 6.222, 10.082], [7.797, 1.885, 11.473], [1.953, 7.68, 12.362], [8.939, 4.2, 10.941], [7.624, 4.59, 7.536], [2.569, 8.408, 9.931], [7.599, 0.061, 13.377], [9.975, 7.531, 15.218], [2.476, 0.468, 10.39], [8.337, 10.475, 7.796], [10.288, 6.881, 9.107], [7.386, 8.302, 8.844], [1.956, 3.929, 9.28], [7.802, 9.73, 10.943], [5.408, 3.419, 7.399], [9.9, 5.67, 8.101], [3.04, 7.454, 11.174], [0.049, 6.166, 14.451], [10.489, 1.35, 7.384], [3.357, 1.663, 6.104], [1.914, 5.06, 10.407], [8.288, 2.269, 6.464], [3.738, 4.425, 15.786], [5.486, 2.752, 13.574], [8.044, 4.291, 18.322], [7.8, 8.184, 10.401], [9.252, 4.658, 5.614], [2.946, 2.609, 7.384], [0.332, 9.541, 5.952], [4.378, 7.79, 12.07], [2.288, 4.052, 7.713], [7.985, 3.82, 6.145], [8.599, 2.178, 9.1], [8.017, 3.024, 10.357], [4.647, 9.438, 7.184], [2.744, 9.861, 9.237], [0.233, 6.815, 5.93], [1.908, 10.267, 7.902], [6.268, 4.406, 8.388], [8.918, 1.454, 7.702], [4.84, 5.424, 5.781], [5.815, 1.02, 17.189], [10.433, 8.205, 8.18], [3.26, 5.937, 10.605], [6.604, 3.744, 9.823], [7.622, 9.087, 7.459], [9.224, 7.351, 10.271], [4.16, 0.255, 6.331], [5.475, 5.844, 8.356], [2.564, 3.697, 12.827], [4.175, 7.852, 6.937], [10.364, 5.351, 6.569], [8.543, 8.26, 6.406], [1.026, 4.237, 6.712], [4.221, 7.412, 17.976], [9.874, 5.97, 13.028], [4.233, 2.712, 5.187], [5.556, 0.677, 11.77], [5.255, 3.833, 5.802], [1.678, 9.306, 15.054], [6.691, 0.492, 22.659], [8.44, 2.339, 18.81], [6.694, 3.991, 22.669], [1.44, 0.49, 22.66], [9.976, 0.037, 15.085], [2.735, 9.232, 22.29], [5.295, 6.742, 16.915], [6.824, 5.85, 18.396], [9.461, 2.24, 20.9], [8.103, 0.357, 18.914], [0.768, 5.676, 17.563], [1.837, 3.268, 14.212], [9.132, 7.492, 22.712], [6.739, 5.738, 20.707], [8.23, 1.067, 14.937], [8.814, 2.192, 16.865], [6.736, 9.241, 20.702], [4.664, 3.532, 17.392], [0.262, 0.486, 19.077], [6.365, 2.277, 18.016], [0.543, 7.512, 19.125], [6.74, 2.248, 20.705], [5.485, 7.64, 19.083], [8.339, 4.03, 16.12], [1.488, 5.736, 20.707], [2.738, 2.235, 22.293], [6.692, 7.493, 22.661], [7.274, 9.164, 18.665], [10.104, 4.866, 15.42], [7.987, 9.238, 22.286], [4.208, 9.234, 20.9], [0.074, 0.489, 21.186], [7.988, 2.238, 22.29], [4.756, 8.476, 14.822], [7.988, 5.738, 22.292], [2.736, 5.733, 22.295], [0.073, 7.488, 21.186], [3.881, 7.486, 22.717], [1.714, 4.435, 16.113], [3.886, 3.984, 22.719], [6.636, 0.508, 15.95], [5.322, 7.486, 21.19], [8.276, 7.353, 18.859], [4.21, 5.736, 20.907], [3.038, 8.524, 13.798], [1.439, 7.485, 22.662], [0.077, 3.989, 21.19], [2.728, 3.664, 18.031], [1.4, 9.381, 18.601], [9.132, 0.486, 22.711], [9.459, 9.24, 20.894], [3.421, 8.835, 17.679], [3.88, 0.48, 22.713], [1.49, 2.245, 20.706], [0.986, 1.191, 12.585], [10.384, 3.356, 19.037], [1.11, 2.386, 16.49], [5.214, 4.482, 14.298], [5.327, 3.988, 21.194], [8.251, 2.951, 14.466], [1.435, 2.21, 18.52], [5.367, 4.501, 18.971], [4.212, 2.238, 20.906], [1.486, 9.236, 20.703], [9.136, 3.987, 22.713], [5.322, 0.486, 21.187], [7.651, 8.761, 16.735], [9.772, 7.077, 17.374], [1.443, 3.988, 22.668], [6.08, 6.232, 13.634], [9.46, 5.738, 20.903], [2.701, 0.507, 18.569], [0.129, 8.926, 17.124], [6.256, 4.208, 16.119], [3.9, 10.308, 17.942], [3.06, 6.497, 18.516], [5.746, 7.029, 12.241], [1.588, 6.21, 18.884], [8.007, 6.133, 16.58], [1.648, 6.092, 14.768], [4.966, 1.862, 12.485], [1.359, 1.04, 14.711], [6.643, 7.767, 15.212], [1.497, 4.252, 11.75], [9.426, 5.233, 11.841], [5.471, 10.315, 18.292], [3.081, -0.114, 13.049], [0.144, 9.054, 15.516], [4.316, 1.509, 16.79]]}, "run_times": ["melt and quench of 2 cells with the learned potential PET-MAD, 64 runs (162 atoms): 1,854 to 4,591 s each on 4 vCPUs (AMD EPYC, Intel Xeon).", "r²SCAN relaxation, 128 runs (162 atoms): 320 to 6,192 s each on 16 vCPUs (AMD EPYC, Intel Xeon).", "HSE06 single point, 4 runs (162 atoms): 455 to 1,738 s each on 16 vCPUs (AMD EPYC, Intel Xeon)."]}